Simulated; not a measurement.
{"formula": "C7H8ClN3O4", "space_group": "Cc", "property": "refractive index and optical absorption", "method": {"name": "r²SCAN+rVV10 by independent particles, moved to HSE06's gap, without excitons, local fields, phonons or spin–orbit coupling", "program": "dft", "known_error": "In our tests on three crystals of molecules or rare-gas atoms the refractive index was 6 to 9% too high, partly because their relaxed cells are denser than the measured ones."}, "notes": ["Local fields, which are strong in a molecule or a molecular ion, would lower the index most along its bonds, and can halve the birefringence, though they hardly changed a carbonate's.", "The onsets rest on HSE06's gap, which is too narrow in such crystals, and leave out excitons, which lower a real edge and so take back much of that error, or reverse it. In our two tests, that gap lay 0.3 and 0.4 eV above the measured edge of absorption.", "Coordinates of k are in the reciprocal axes of the conventional cell.", "The remaining notes are on the crystal's structure and ground state.", "In a crystal of molecules, the gap in r²SCAN+rVV10 was typically 35 to 45% narrower than by G₀W₀ in our tests."], "caution": "Some of these results are doubtful; see the notes after them.", "values": {"refractive_index_at_long_wavelengths": 1.82, "electronic_permittivity": 3.31, "refractive_index_at_589_nm": 1.93, "refractive_index_at_589_nm_by_polarisation": {"at 15° from c": 1.66, "along b": 2.03, "at 28° from a": 2.07}, "birefringence_at_long_wavelengths": 0.317, "birefringence_at_589_nm": 0.414, "abbe_number": 7.4, "onset_of_direct_absorption_at_1_per_μm_eV": 3.1, "onset_above_band_gap_eV": 0.0, "onset_of_direct_absorption_at_10_per_μm_eV": 3.11, "direct_absorption_at_589_nm_per_μm": 0, "efficiency_of_an_ideal_solar_cell_0.5_μm_thick_by_direct_absorption_percent": 3.4}, "structure": {"cell": {"a": 4.767, "b": 21.491, "c": 9.138, "beta": 102.88}, "sites": [["C", "4a", 0, 0.0632, 0], ["C", "4a", 0.0443, 0.1087, 0.1125], ["C", "4a", 0.1152, 0.3414, 0.4755], ["C", "4a", 0.2043, 0.376, 0.9916], ["C", "4a", 0.2582, 0.4341, 0.3834], ["C", "4a", 0.351, 0.3436, 0.6012], ["C", "4a", 0.4475, 0.3573, 0.1205], ["H", "4a", 0.0891, 0.4158, 0.0237], ["H", "4a", 0.2298, 0.1058, 0.205], ["H", "4a", 0.2146, 0.4698, 0.2979], ["H", "4a", 0.2604, 0.205, 0.8627], ["H", "4a", 0.2989, 0.1066, 0.7494], ["H", "4a", 0.2935, 0.3899, 0.8964], ["H", "4a", 0.3791, 0.3064, 0.6834], ["H", "4a", 0.4353, 0.2386, 0.0339], ["O", "4a", 0.1155, 0.0953, 0.6637], ["O", "4a", 0.1628, 0.0232, 0.3977], ["O", "4a", 0.4265, 0.0153, 0.1023], ["O", "4a", 0.4799, 0.3052, 0.1763], ["N", "4a", 0.0712, 0.3876, 0.3711], ["N", "4a", 0.207, 0.0152, 0.0006], ["N", "4a", 0.4283, 0.2054, 0.9538], ["Cl", "4a", 0.4512, 0.185, 0.433]], "relaxed_in": "r²SCAN+rVV10", "starting_structure": "a measured one from the Crystallography Open Database"}, "ground_state": {"method": "r²SCAN+rVV10", "program": "dft", "energy_above_hull_meV_per_atom": 340, "magnetic_order": "none"}, "notes_on_the_results": {"notes": ["Every transition is moved up by 0.75 eV, which makes the least direct gap 3.10 eV, as in HSE06. That is also its band gap.", "The transition across r²SCAN+rVV10's least direct gap, at the zone-boundary point k = (0.5, 0.5, 0), is allowed: its Kane energy 2|p|²/m is 1.04 eV, as a mean over polarisations. That is summed over the 2 transitions within about 0.03 eV of the lowest. Another strong transition lies only 0.15 eV higher, and isn't counted.", "Some polarisation reaches 1 per μm at 3.10 eV, but from 4.03 to 4.41 eV none does, and only at 4.54 eV do they all. The first polarisation lies nearly perpendicular to the bc plane and the last at 5° from a, 14° apart. In between, the strongest absorption falls back to 0.00 per μm, at 4.09 eV.", "Up to 10 eV, the mean ε₂, smoothed by 0.1 eV, has 6 peaks, of which the lowest in energy and the most prominent are 3.7 at 3.3 eV, 1.8 at 5.6 eV, 1.7 at 6.7 eV and 2.7 at 7.9 eV.", "Sunlight (AM1.5G) offers 1.3 mA/cm² above the band gap of 3.10 eV, of which a film 500 nm thick on a mirror, with no reflection at its front, absorbs 1.3. With only the radiative loss of a perfect absorber with that gap, a film's efficiency would be 3.4%.", "A weaker band lies below the main absorption, and the onset at 1 per μm may be either's."]}, "run_times": {"this_property": ["HSE06 single point with band energies (46 atoms, 24 k-points, bands at 3 k-points): 39 s on 16 vCPUs (AMD EPYC).", "r²SCAN+rVV10 single point with independent-particle optics (46 atoms, 48 k-points, 12-point k-mesh for the optics, 193 bands, k·p interpolation between the k-points): 38 s on 16 vCPUs (Intel Xeon).", "r²SCAN+rVV10 single point with independent-particle optics (46 atoms, 48 k-points, 1 k-point for the optics, 60 empty bands): 32 s on 16 vCPUs (AMD EPYC).", "Together these used 29 vCPU-minutes."]}}